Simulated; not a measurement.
{"formula": "SrSe", "space_group": "Fm-3m", "property": "point defect", "of": {"defect": "Sr vacancy"}, "method": {"name": "HSE06 supercell at one k-point, with the atoms held where r²SCAN+rVV10 left them after a search in PBEsol, and corrected for its size", "program": "VASP 6.6.1, with our DFT code for the band gap and the permittivities, and pydefect 0.10.1 for the correction", "known_error": "This sort of defect wasn't checked systematically, but donors' levels deeper than 0.1 eV were 0.3 eV from measured ones on average, and anion vacancies' 0.5 eV; it binds localised holes less deeply than our study in r²SCAN, by up to 2 eV in the widest gaps."}, "notes": ["Charges from +4 to −2 were calculated, in a supercell of 54 atoms whose images lie 13.2 Å apart. There, at one mean-value k-point, away from Γ, VASP relaxed 30 defect structures with PBEsol, and then, with r²SCAN+rVV10, the best at each charge that the defect held. A relaxation stops, often at its first step in the second functional, once it is predicted to gain under 4 meV more in the first or 8 meV in the second, and that gain is counted. One that runs out of steps may have up to 50 meV left. The size correction (after Kumagai and Oba) uses a static permittivity of 10.2.", "VASP then ran HSE06 on six of the defect's structures and on the perfect cell, with the atoms held. Those are the states that were stable in r²SCAN or might become so, and the hybrid hasn't tested any other charge. The valence-band top is the perfect cell's highest level, moved by r²SCAN's step from its k-point to the true top, and the gap of 3.1 eV is HSE06's by our DFT code.", "At a charge of 0 or above, the vacancy's holes can bond the anions around it in many ways. So further starting structures brought those anions together, or moved one towards the empty site. The most promising new structures, if any, were also relaxed in r²SCAN+rVV10, and count where it finds them clearly lower. A still lower one isn't ruled out.", "Only the nearest neighbours are listed, so longer bonds may be left out.", "The remaining notes are on the crystal's structure and ground state.", "The gap in r²SCAN+rVV10 is typically 20 to 30% too narrow, by our tests."], "caution": "Some of these results are doubtful; see the notes after them.", "structure": {"cell": {"a": 6.243}, "sites": [["Sr", "4a", 0, 0, 0], ["Se", "4b", 0.5, 0.5, 0.5]], "relaxed_in": "r²SCAN+rVV10", "starting_structure": "a measured one from the Crystallography Open Database"}, "values": {"host_band_gap_eV": 3.06, "stable_charges": null, "transition_levels": [{"charges": "+2/-2", "above_valence_band_eV": null, "below_conduction_band_eV": null}]}, "ground_state": {"method": "r²SCAN+rVV10", "program": "our DFT code", "energy_above_hull_meV_per_atom": 0, "magnetic_order": "none"}, "notes_on_the_results": {"notes": ["As the Fermi level rises through the gap, the defect's charge seems to go from +2 to −2. (+2/−2) isn't settled: at a charge of −1, the study in r²SCAN, with self-interaction taken out, traps its hole, and the hybrid binds it less than that study does, and by under 0.6 eV if at all, on a structure from that study. Whatever that state's energy, the charges 0 and −2 cross 0.52 eV above the valence-band top and 2.55 eV below the conduction-band bottom. The charge of +2 may not be stable at all, since the state at a charge of −1 may lie lower.", "Counting from the valence-band top, the study from r²SCAN+rVV10's energies, in the same gap, has (+2/−1) unsettled at 0.35 eV; (−1/−2) at 0.98 eV. That study's energy at a charge of −1 isn't plain r²SCAN's, whose self-interaction tends to spread a carrier. The trapped hole's energy is taken from its orbital, as calculated in the same structure without that carrier. Not all of that study's levels are settled.", "At a charge of −2, its 6 nearest Se (at first 3.12 Å away) move about 0.1 Å outwards. At a charge of +2, one Se atom nearby moves 2.7 Å, into the empty site, and then has 2 Se at 2.51 Å.", "With self-interaction taken out, the study in r²SCAN traps a hole 0.98 eV from the valence-band top, at a charge of −1. Methods can differ by half an eV or more on such a carrier, even on one structure.", "These further numbers aren't settled. A state at a charge of −1 isn't counted, since a carrier is bound less than in r²SCAN with its self-interaction taken out. If it is counted, then by HSE06's own states, at +3, +2, +1, 0, −1 and −2, the metastable (−1/−2) lies 0.53 eV above the valence-band top, and (+2/−2) lies 0.59 eV above the valence-band top. The energy of so spread a hole depends on the cell. At its one k-point, the perfect crystal's highest filled level lies 0.15 eV below the valence-band top, and the hole gains up to 0.08 eV by exchange with itself.", "HSE06 often makes so wide a gap too narrow, by a few tenths of an eV or, in the widest, by over 2 eV, so levels may lie further from one edge or both than is given, and one just inside the true gap may be missed."]}, "run_times": {"this_property": ["Our DFT code, r²SCAN single point, 2 runs (2 atoms): 4 s (5×5×5 k-mesh) and 5 s (9×9×9 k-mesh) on 4 vCPUs (AMD EPYC).", "Our DFT code, r²SCAN single point with band energies, 2 runs (2 atoms, 5×5×5 k-mesh): 3 s (bands at 6 k-points) and 5 s (bands at 46 k-points) on 4 vCPUs (AMD EPYC).", "Our DFT code, HSE06 single point with band energies (2 atoms, 5×5×5 k-mesh, bands at 1 k-point): 9 s on 16 vCPUs (Intel Xeon).", "Our DFT code, r²SCAN single point with band energies (2 atoms, 7×7×7 k-mesh, bands at 4 k-points): 6 s on 4 vCPUs (Intel Xeon).", "Our DFT code, r²SCAN DFPT Γ-point phonons, permittivity and Born charges with their ground state (2 atoms, 5×5×5 k-mesh, further k-points of its own for the field's response): 25 s on 4 vCPUs (Intel Xeon).", "pydefect, finite-size charge corrections, 42 runs: 2 to 3 s each on 4 vCPUs, summing to 90 s.", "Its runs, timed or not, include those on the perfect crystal, and the semilocal search for the defect's structures."]}}